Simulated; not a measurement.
{"formula": "NaAgReCl6", "space_group": "P-31c", "property": "effective masses", "method": {"name": "r²SCAN+rVV10 without spin–orbit coupling or phonons, as the bare bands' conductivity masses, averaged over each edge's carriers at 300 K", "program": "The DFT code and BoltzTraP2 26.3.1"}, "notes": ["A carrier's mass is the harmonic mean over directions.", "The distance to the next band is the least at one k-point, among the states within 0.1 eV of the edge.", "The masses are averaged over magnetic domains.", "Spin–orbit coupling on its heavy atoms can change the masses markedly.", "The moments are held in their order, which a real crystal may have lost at 300 K. Another order, even of nearly the same energy, can halve or double a heavy mass.", "The remaining notes are on the crystal's structure and ground state.", "Without a U, the gap in r²SCAN+rVV10 of a compound with moments on an open d shell can be several times too narrow.", "With spin–orbit coupling a gap in r²SCAN+rVV10 is usually too narrow, so it needn't be nearer the real one than the gap without.", "The magnetic orders were compared without spin–orbit coupling, which is strong on Re, and can change which is lowest.", "r²SCAN+rVV10 can choose the wrong magnetic order, or give one to a crystal that really has none."], "caution": "Some of these results are doubtful; see the notes after them.", "values": {"electron_mass_mₑ": 7.1, "electron_masses_by_direction_mₑ": {"in the ab plane": 5.6, "along c": 15}, "electron_density_of_states_mass_mₑ": 7.4, "effective_density_of_conduction_states_at_300_K_per_cm3": 5.1e+20, "distance_to_the_next_conduction_band_of_its_spin_eV": 0.0, "hole_mass_mₑ": 3.4, "hole_masses_by_direction_mₑ": {"in the ab plane": 3.5, "along c": 3.1}, "hole_density_of_states_mass_mₑ": 4.5, "effective_density_of_valence_states_at_300_K_per_cm3": 2.4e+20, "distance_to_the_next_valence_band_of_its_spin_eV": 0.0}, "structure": {"cell": {"a": 6.547, "c": 11.329}, "sites": [["Na", "2c", "1/3", "2/3", 0.25], ["Ag", "2b", 0, 0, 0], ["Re", "2d", "2/3", "1/3", 0.25], ["Cl", "12i", 0.0398, 0.3716, 0.6284]], "relaxed_in": "r²SCAN+rVV10", "starting_structure": "a calculated one from the Alexandria database"}, "ground_state": {"method": "r²SCAN+rVV10", "program": "dft", "energy_above_hull_meV_per_atom": 22, "magnetic_order": "antiferromagnetic"}, "notes_on_the_results": {"notes": ["Two bands of one spin meet at the conduction bottom, to within 5 meV.", "The magnetic cell is twice as large as the crystal's primitive cell. That folds the bands, so the next band can be the same one, brought from another wavevector.", "The remaining notes are on the crystal's structure and ground state.", "The ground state's band edges weren't searched for again with spin–orbit coupling, so its gap with that may be too wide."], "on_the_method": {"known_error": "We have no test on magnets or on bands as narrow as its electrons' and holes', whose masses depend strongly on the functional, and whose real carriers often hop as small polarons."}}, "run_times": {"this_property": ["r²SCAN+rVV10 single point with band energies, 10 runs (36 atoms, 72 k-points, spin-polarised): from 61 s (bands at 1 k-point) to 8.1 min (bands at 160 k-points) on 16 vCPUs (Intel Xeon), summing to 42 min.", "BoltzTraP2, band interpolation and Boltzmann transport (36 atoms, 24 bands, 471 irreducible k-points): 12 s on 4 vCPUs (Intel Xeon).", "Together these used 11 vCPU-hours."]}}